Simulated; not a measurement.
{"formula": "Ba5Al5Ge", "space_group": "P-6m2", "property": "orbital make-up of the electronic states", "method": {"name": "r²SCAN, with Löwdin's projections of the states", "program": "our DFT code", "known_error": "In our tests on 61 crystals, our DFT code and VASP agreed within 0.05 eV on a centre and 1 point on a share nine times in ten, but another choice of orbitals often changes a share by 10 to 60% of itself, and typically moves a centre by 0.1 eV, or by 0.3 for an early metal's d and 0.7 for a metal's p."}, "notes": ["Our DFT code projects the states on free atoms' orbitals, made orthogonal by Löwdin's method, and our own script averages over energy, so counts and shares are approximate.", "A shell's centre is the mean energy of the middle 80% of its filled states, over all its element's atoms, and its marks are the means around their 10% and 90% points. Its count includes its share of the bonds, so a formally empty shell has one too.", "Energies are from the Fermi level, and states are counted down to −17 eV. A shell may have gaps between its marks, so its centre is a mean and needn't be a level. Weight in a distant band can pull a mark far out, and the centre too.", "Densities of states are of both spins, and are converged to about 5%, except beside narrow peaks and in dips. Those at the Fermi level are averaged over about 0.1 eV, so beside a steep edge they take in its tail.", "The rest of the states lies in shells that aren't named, such as most elements' outer s, or in no orbital, as between the atoms. Most metals' empty p shells aren't projected on, so their neighbours' counts and shares take in part of that weight.", "The empty d shell of Ba is projected on for the shares, and not for the counts.", "The d shell of Ba is wide enough to take in part of the neighbours' states, so its weight at the Fermi level can be too high.", "These states are calculated without spin–orbit coupling, which would split Ba 5p."], "values": {"filled_shells": {"Ba 5p": {"electrons_per_atom": 6.0, "centre_eV": -14.02, "lower_mark_eV": -14.7, "upper_mark_eV": -13.6}, "Al 3p": {"electrons_per_atom": 2.6, "centre_eV": -2.16, "lower_mark_eV": -6.8, "upper_mark_eV": -0.4}, "Ge 4s": {"electrons_per_atom": 1.8, "centre_eV": -6.98, "lower_mark_eV": -7.1, "upper_mark_eV": -6.9}, "Ge 4p": {"electrons_per_atom": 4.1, "centre_eV": -0.77, "lower_mark_eV": -1.4, "upper_mark_eV": -0.3}}, "states_at_the_fermi_level_per_eV_per_atom": 0.31, "mean_states_per_eV_per_atom_in_ranges_from_the_fermi_level": {"−1.5 to 0 eV": 0.8, "−0.3 to 0 eV": 0.6, "0 to 0.3 eV": 0.25, "0 to 1.5 eV": 0.52}, "shares_at_the_fermi_level_percent": {"Al 3p": 42, "Ba 5d": 37, "Ge 4p": 12, "the rest": 9}, "states_at_the_fermi_level_per_eV_per_atom_of_its_element": {"Ba 5d": 0.25, "Al 3p": 0.28, "Ge 4s": 0.003, "Ge 4p": 0.4}}, "structure": {"cell": {"a": 5.995, "c": 11.132}, "sites": [["Ba", "1a", 0, 0, 0], ["Ba", "2h", "1/3", "2/3", 0.3211], ["Ba", "2i", "2/3", "1/3", 0.1985], ["Al", "2g", 0, 0, 0.3234], ["Al", "3k", 0.8224, 0.1776, 0.5], ["Ge", "1c", "1/3", "2/3", 0]], "relaxed_in": "r²SCAN", "starting_structure": "a calculated one from the Alexandria database"}, "ground_state": {"method": "r²SCAN", "program": "our DFT code", "energy_above_hull_meV_per_atom": 7, "magnetic_order": "none"}, "notes_on_the_results": {"notes": ["Within 1.5 eV of the Fermi level the density of states, per eV and atom and averaged over about 0.1 eV, is highest (1.11) at −1.05 eV. It stays above half of that from −1.43 to −0.12 eV. Within 1.5 eV of the Fermi level it is lowest (0.16) at +0.35 eV."]}, "run_times": {"this_property": ["Our DFT code, r²SCAN single point with density of states, 2 runs (11 atoms, 196 k-points, 1,014-point k-mesh for the density of states): 30 to 32 s each on 16 vCPUs (AMD EPYC).", "Of these, the runs added for the analysis of the shells (methods run: r²SCAN) used 8.5 vCPU-minutes.", "Of these, the runs added for the analysis of the Fermi level (methods run: r²SCAN) used 8.0 vCPU-minutes.", "A calculation may also rest on runs that weren't added for it."]}}